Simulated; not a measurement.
{"formula": "WNi2Si3", "space_group": "Pmc2_1", "property": "electric field gradients and quadrupole couplings", "method": {"name": "r²SCAN", "program": "our DFT code", "known_error": "In our tests on 74 crystals, 83 quadrupole couplings of various elements lay typically 10% from the measured ones, and within 25% four times in five, though small ones can be far off."}, "notes": ["The gradients are for atoms at rest. Vzz is the tensor's principal value of largest size. A coupling is the size of eQVzz/h, for the isotope's tabulated quadrupole moment Q (Stone, IAEA, INDC(NDS)-0833, 2021). A site's number counts its element's sites in the structure's order.", "Spin–orbit coupling is left out, which can move the gradients at and beside W. In our tests it moved some heavy elements' by next to nothing, and Bi's in Bi₂Se₃ by over half.", "We haven't compared a gradient at W with measurement, so the known error doesn't cover it."], "caution": "Some of these results are doubtful; see the notes after them.", "values": {"sites": {"W": {"Vzz_1e21_V_per_m2": -6.65, "asymmetry": 0.99}, "Ni1": {"Vzz_1e21_V_per_m2": -1.43, "asymmetry": 0.73, "Vzz_axis": "at 75° to its shortest bond (to Si)", "isotope": "61Ni", "quadrupole_coupling_size_MHz": 5.58, "highest_NQR_line_MHz": 3.03}, "Ni2": {"Vzz_1e21_V_per_m2": 1.83, "asymmetry": 0.04, "Vzz_axis": "at 48° to its shortest bond (to Si)", "isotope": "61Ni", "quadrupole_coupling_size_MHz": 7.16, "highest_NQR_line_MHz": 3.58}, "Si1": {"Vzz_1e21_V_per_m2": -1.77, "asymmetry": 0.35}, "Si2": {"Vzz_1e21_V_per_m2": -4.83, "asymmetry": 0.62}, "Si3": {"Vzz_1e21_V_per_m2": 3.18, "asymmetry": 0.64}}}, "structure": {"cell": {"a": 3.433, "b": 8.637, "c": 5.182}, "sites": [["W", "2a", 0, 0.1036, 0], ["Ni", "2a", 0, 0.2269, 0.4959], ["Ni", "2b", 0.5, 0.4614, 0.5212], ["Si", "2a", 0, 0.3908, 0.839], ["Si", "2b", 0.5, 0.0887, 0.6502], ["Si", "2b", 0.5, 0.2864, 0.1929]], "relaxed_in": "r²SCAN", "starting_structure": "a calculated one from the Alexandria database"}, "ground_state": {"method": "r²SCAN", "program": "our DFT code", "energy_above_hull_meV_per_atom": 47, "magnetic_order": "none"}, "notes_on_the_results": {"notes": ["At Ni2, a coarser mesh of k-points changes the gradient by 5%.", "By Löwdin's projections, Ni1's d orbitals hold 8.87 electrons, and dxy + dx²−y² − (dxz + dyz)/2 − dz² is +0.04, with z along the axis of Vzz; Ni2's d orbitals hold 8.87 electrons, and dxy + dx²−y² − (dxz + dyz)/2 − dz² is +0.05, with z along the axis of Vzz. These counts move charge from anions to cations, so they compare only between sites with like neighbours, and to about 0.03 electron. A positive imbalance makes Vzz more positive, but uneven p orbitals, which aren't counted, often outweigh it.", "The gradient at Ni1 and Ni2 is less sure than the known error says. In our repeats of gradients over 0.3 × 10²¹ V/m² that passed our other checks, our DFT code's and VASP's sizes differed by over a quarter at 17 of 48 sites of Ni and 12 of 44 of Ir, against 4% of all others.", "At W, Si1, Si2 and Si3, a coarser mesh of k-points may change the gradient by up to a quarter, or by 0.04 × 10²¹ V/m² where it is small.", "Where the asymmetry is near 1, Vzz's sign and axis say little."]}, "run_times": {"this_property": ["Our DFT code, r²SCAN single point with electric field gradients (12 atoms, 1,170 k-points): 26 s on 16 vCPUs (AMD EPYC).", "Our DFT code, r²SCAN single point with electric field gradients (12 atoms, 560 k-points): 50 s on 4 vCPUs (AMD EPYC).", "Our DFT code, r²SCAN single point (12 atoms, 560 k-points): 67 s on 4 vCPUs (AMD EPYC).", "Together these used 15 vCPU-minutes."]}}